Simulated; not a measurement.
{"material": "amorphous SiO₂/largely crystalline HfO₂ with an oxide layer of 75% Gd and 25% Mg", "family": "dipole layers between amorphous silica and largely crystalline hafnia", "design": {"dopant": "Gd", "codopant": "Mg", "share": 25}, "added_cations_1e14_per_cm2": {"Gd": 5.44, "Mg": 1.81}, "method": "Learned potentials made this structure. NEP89 quenched the two films, and PET-MAD relaxed them, and then, with every mass set to 25 u, melted the middle of the stack at 5000 K, held it at 3200 K for 4.5 ps, cooled it to 1400 K in 9 ps and then to 100 K, and relaxed it. r²SCAN in VASP at 420 eV (PAW, Γ point, dipole correction) then relaxed it for up to 12 steps, towards 0.12 eV/Å. Atoms tagged 0 stayed where the potentials put them, and those tagged 2 moved as one body. A threshold shift is the vacuum step of a blank, which is the same stack with a layer of HfO₂, less this stack's. The learned potential is poor for open 4f shells, so it melted Y in place of Gd, and only the DFT relaxation tells the two apart. There Gd is trivalent, with its 4f electrons held in the core, so their levels are left out of the gap. Our DFT code has no PAW file of Eu, Gd or Yb with 4f in the core, so VASP calculated these cells. The undoped ones are our DFT code's.", "check_against_measurements": "This method missed its check: for six elements, differences between mean shifts were 0.32 V off, where 0.25 was allowed and predicting no change gives 0.44. That supports a large change's direction, and not its size. The other quantities are unchecked. Measured with Gd alone, in other stacks: about −0.35 V from a cap of unknown dose, though +0.11 V without the gate's silicon overlayer (Caraveo-Frescas et al., Applied Physics Letters, 2012).", "limits": "There is no silicon channel, gate metal or fixed charge, and the layer was put at the interface by hand. The potentials have no explicit long-range electrostatics. PET-MAD's energies favour large dipoles more than r²SCAN's do, so it probably exaggerates differences between layers. The slab's free faces can set its gap. The melt's height is fixed by an assumed volume for each oxide, which the added thickness mostly repeats.", "note": "This is one small glass. Its step scatters from glass to glass by 0.6 to 1.2 V, depending on the layer, so only the mean of many is a prediction. A state's shares are of its weight inside VASP's PAW spheres, and another division would give other shares.", "zero_of_the_shifts": "The blank only adds HfO₂ to HfO₂, which should shift nothing, yet its vacuum step lies 0.26 ± 0.05 V from that of the stack with no layer, for an unknown cause. So the zero of these shifts is unsure by about that much, and those from the blank were mostly more negative than the measured ones.", "threshold_shift_of_all_cells_V": {"mean": -0.456, "standard_error": 0.075, "cells": 126, "mean_from_the_stack_with_no_layer": -0.186}, "r2SCAN": {"vacuum_step_hafnia_less_silica_eV": -0.688, "slab_gap_eV": 3.87, "highest_filled_state_shares": {"O": 0.95, "Si": 0.0, "Hf": 0.05, "Gd": 0.0, "Mg": 0.0}, "lowest_empty_state_shares": {"O": 0.13, "Si": 0.01, "Hf": 0.8, "Gd": 0.06, "Mg": 0.0}, "threshold_shift_V": -0.773, "largest_force_left_eV_per_angstrom": 0.197, "dopants": {"Gd": {"effective_coordination_number": 4.65, "oxygen_bond_angstrom": 2.256, "share_of_its_oxygens_on_Si": 0.46, "share_of_its_oxygens_on_Hf": 0.62}, "Mg": {"effective_coordination_number": 4.57, "oxygen_bond_angstrom": 2.063, "share_of_its_oxygens_on_Si": 0.6, "share_of_its_oxygens_on_Hf": 0.4}}, "Si_O_Si_bridges": 40, "oxygens_on_one_Si": 16, "O_O_bonds": 0}, "structure_from_the_learned_potentials": {"cell_angstrom": [10.5, 10.5, 29.0], "elements": "O Si O O O O O O O O O O O Si Si Si O O Si Si O O O O Si Si O Si Si O Si O Si O O O O Si O Si Si O O O Si O O O O O Si O O O O O O O Si O Si O Si O O Si Si Si Si O O O Hf O O Hf Hf O O O O O O O O O O O O Hf O O O Hf O Hf O O O O O O Hf O Hf O O Hf Hf Hf O O Hf O O O Hf Hf O O O O Hf O Hf Hf O Hf O Hf O Hf O O Hf Hf O O O Hf O O O Hf Gd O O O O Gd Mg Gd O Gd O Gd Gd O O O O Mg O", "tags": "0110011100010000110011011111000110010011100000101001011000011110001100111112112222211121222111121121222111221121222211221121212211222112221112121111111111111111111", "positions_angstrom": [[9.02, 7.674, 6.066], [9.398, 7.535, 11.797], [1.382, 3.792, 11.376], [6.569, 7.898, 8.676], [5.704, 0.952, 7.718], [6.123, 0.687, 13.22], [6.344, 6.219, 13.283], [2.557, 1.898, 9.688], [7.184, 9.766, 6.128], [5.627, 4.313, 5.5], [6.888, 3.154, 7.385], [9.91, 3.59, 12.846], [9.786, 10.264, 6.026], [10.114, 6.482, 6.404], [3.222, 9.884, 6.346], [6.782, 3.162, 5.757], [0.022, 8.722, 11.842], [2.568, 9.215, 12.363], [4.653, 4.762, 6.766], [9.652, 3.538, 6.041], [5.762, 5.418, 10.334], [4.063, 7.19, 10.334], [3.261, 10.345, 7.898], [5.85, 2.664, 9.776], [6.859, 7.736, 13.477], [2.751, 6.496, 9.766], [1.841, 9.781, 10.064], [1.517, 8.689, 11.218], [9.175, 4.836, 8.663], [6.327, 1.685, 5.266], [5.993, 0.391, 6.194], [7.156, 10.011, 10.207], [5.661, 1.261, 14.628], [0.166, 2.249, 5.899], [3.303, 5.57, 6.341], [1.608, 7.134, 10.77], [5.41, 5.811, 7.732], [2.508, 6.942, 6.758], [0.438, 2.425, 15.253], [5.595, 3.867, 10.902], [7.787, 8.788, 9.407], [2.224, 7.022, 8.351], [3.272, 8.268, 6.266], [9.987, 6.098, 7.996], [8.67, 9.215, 6.557], [1.891, 0.118, 5.725], [8.554, 7.736, 10.423], [4.352, 3.371, 7.602], [4.149, 1.764, 14.672], [10.084, 5.055, 5.594], [0.534, 0.724, 6.428], [9.703, 4.272, 10.093], [1.067, 7.062, 6.047], [1.413, 8.359, 14.73], [6.479, 3.608, 12.187], [8.748, 9.251, 8.178], [8.274, 3.358, 5.185], [9.363, 3.619, 7.624], [5.638, 2.512, 8.191], [4.011, 3.534, 11.276], [10.438, 3.755, 14.402], [3.862, 9.408, 14.652], [10.395, 4.465, 11.541], [4.597, 10.316, 5.626], [0.81, 0.624, 8.058], [6.348, 6.304, 8.932], [2.636, 3.452, 10.392], [2.786, 8.547, 13.838], [2.168, 0.381, 8.948], [7.698, 5.417, 8.927], [1.375, 4.565, 14.514], [2.701, 4.851, 9.527], [2.04, 3.974, 18.991], [8.966, 0.577, 16.508], [7.284, 8.804, 20.149], [2.039, 0.751, 23.382], [3.498, 7.292, 18.618], [1.926, 6.074, 19.135], [3.788, 7.15, 23.814], [3.788, 9.957, 23.755], [7.287, 9.959, 23.762], [7.29, 1.9, 23.813], [3.789, 4.708, 23.76], [2.103, 2.131, 17.89], [3.96, 7.142, 16.616], [5.646, 3.018, 17.718], [9.028, 4.754, 21.806], [1.755, 8.528, 18.224], [9.037, 7.476, 21.999], [9.038, 0.754, 23.385], [5.537, 10.002, 21.801], [7.126, 5.574, 16.958], [5.071, 6.025, 18.832], [5.464, 9.79, 19.492], [0.015, 8.591, 20.193], [2.039, 6.002, 23.387], [10.016, 6.02, 11.96], [6.006, 8.522, 17.949], [9.027, 10.003, 21.801], [10.342, 0.776, 19.019], [7.286, 4.71, 23.768], [5.537, 4.754, 21.806], [5.54, 0.753, 23.386], [7.27, 3.353, 20.155], [5.437, 2.489, 19.637], [4.191, 0.884, 19.623], [3.788, 1.898, 23.813], [0.289, 3.339, 22.287], [2.342, 0.068, 18.422], [5.205, 4.908, 17.039], [2.036, 4.75, 21.804], [0.412, 3.401, 20.192], [3.79, 8.588, 22.284], [2.039, 2.224, 21.995], [5.539, 7.475, 22.001], [2.036, 9.999, 21.8], [5.12, 8.872, 16.098], [9.138, 3.904, 19.524], [0.286, 9.958, 23.752], [0.289, 7.15, 23.813], [6.828, 0.784, 18.904], [6.782, 2.38, 15.176], [0.289, 8.587, 22.283], [3.957, 9.802, 17.674], [7.288, 3.344, 22.29], [9.106, 9.874, 19.656], [7.29, 7.152, 23.815], [3.789, 3.339, 22.286], [3.036, 4.588, 17.208], [10.482, 1.892, 17.242], [0.29, 1.899, 23.812], [9.037, 6.004, 23.39], [5.541, 2.226, 22.001], [9.128, 5.826, 18.957], [0.249, 7.225, 18.7], [5.54, 6.003, 23.391], [9.039, 2.227, 21.999], [0.287, 4.708, 23.758], [1.149, 0.141, 16.774], [7.275, 1.536, 17.004], [3.759, 3.492, 20.012], [2.038, 7.473, 21.997], [4.802, 4.488, 15.185], [7.288, 8.593, 22.287], [6.931, 4.335, 14.117], [0.222, 3.985, 17.778], [5.865, 8.452, 12.389], [9.173, 8.57, 18.052], [3.309, 7.015, 13.622], [2.806, 3.028, 15.591], [4.744, 6.758, 12.109], [5.53, 10.309, 11.458], [5.947, 0.268, 15.959], [10.284, 9.14, 16.102], [8.598, 2.844, 17.826], [2.15, 6.334, 15.493], [7.123, 6.923, 18.791], [0.145, 6.811, 16.679], [9.13, 4.446, 15.07], [8.456, 7.85, 13.1], [6.671, 8.218, 15.003], [9.228, 5.236, 16.822], [3.966, 8.527, 20.093]]}, "structure_after_r2SCAN": {"cell_angstrom": [10.5, 10.5, 29.0], "elements": "O Si O O O O O O O O O O O Si Si Si O O Si Si O O O O Si Si O Si Si O Si O Si O O O O Si O Si Si O O O Si O O O O O Si O O O O O O O Si O Si O Si O O Si Si Si Si O O O Hf O O Hf Hf O O O O O O O O O O O O Hf O O O Hf O Hf O O O O O O Hf O Hf O O Hf Hf Hf O O Hf O O O Hf Hf O O O O Hf O Hf Hf O Hf O Hf O Hf O O Hf Hf O O O Hf O O O Hf Gd O O O O Gd Mg Gd O Gd O Gd Gd O O O O Mg O", "tags": "0110011100010000110011011111000110010011100000101001011000011110001100111112112222211121222111121121222111221121222211221121212211222112221112121111111111111111111", "positions_angstrom": [[9.02, 7.674, 6.066], [9.462, 7.518, 11.755], [1.393, 3.787, 11.329], [6.569, 7.898, 8.676], [5.704, 0.952, 7.718], [6.225, 0.481, 13.217], [6.444, 6.138, 13.186], [2.569, 1.894, 9.673], [7.184, 9.766, 6.128], [5.627, 4.313, 5.5], [6.888, 3.154, 7.385], [9.875, 3.532, 12.767], [9.786, 10.264, 6.026], [10.114, 6.482, 6.404], [3.222, 9.884, 6.346], [6.782, 3.162, 5.757], [0.101, 8.692, 11.806], [2.699, 9.167, 12.297], [4.653, 4.762, 6.766], [9.652, 3.538, 6.041], [5.784, 5.371, 10.35], [4.17, 7.183, 10.218], [3.261, 10.345, 7.898], [5.84, 2.636, 9.767], [6.936, 7.658, 13.403], [2.827, 6.482, 9.73], [1.868, 9.774, 10.053], [1.597, 8.662, 11.192], [9.175, 4.836, 8.663], [6.327, 1.685, 5.266], [5.993, 0.391, 6.194], [7.157, 9.995, 10.209], [5.711, 1.078, 14.594], [0.166, 2.249, 5.899], [3.303, 5.57, 6.341], [1.724, 7.106, 10.777], [5.41, 5.811, 7.732], [2.508, 6.942, 6.758], [0.316, 2.298, 15.169], [5.608, 3.814, 10.902], [7.793, 8.783, 9.406], [2.224, 7.022, 8.351], [3.272, 8.268, 6.266], [9.987, 6.098, 7.996], [8.67, 9.215, 6.557], [1.891, 0.118, 5.725], [8.603, 7.736, 10.393], [4.352, 3.371, 7.602], [4.198, 1.578, 14.547], [10.084, 5.055, 5.594], [0.534, 0.724, 6.428], [9.7, 4.256, 10.073], [1.067, 7.062, 6.047], [1.528, 8.244, 14.601], [6.502, 3.501, 12.159], [8.748, 9.251, 8.178], [8.274, 3.358, 5.185], [9.363, 3.619, 7.624], [5.638, 2.512, 8.191], [4.019, 3.513, 11.276], [10.38, 3.647, 14.331], [3.998, 9.227, 14.577], [10.403, 4.435, 11.508], [4.597, 10.316, 5.626], [0.81, 0.624, 8.058], [6.348, 6.304, 8.932], [2.659, 3.444, 10.372], [2.912, 8.413, 13.738], [2.168, 0.381, 8.948], [7.698, 5.417, 8.927], [1.348, 4.384, 14.4], [2.765, 4.839, 9.504], [2.06, 3.92, 18.879], [9.012, 0.45, 16.498], [7.342, 8.681, 19.996], [2.073, 0.6, 23.199], [3.485, 7.323, 18.406], [1.937, 6.015, 18.905], [3.822, 6.998, 23.63], [3.822, 9.806, 23.571], [7.321, 9.807, 23.579], [7.324, 1.749, 23.629], [3.823, 4.556, 23.576], [2.086, 2.06, 17.81], [4.047, 6.934, 16.451], [5.659, 2.908, 17.595], [9.063, 4.603, 21.623], [1.675, 8.462, 17.986], [9.072, 7.324, 21.815], [9.072, 0.602, 23.201], [5.571, 9.851, 21.617], [7.05, 5.434, 16.947], [4.875, 5.858, 18.73], [5.47, 9.651, 19.355], [0.024, 8.398, 20.039], [2.073, 5.85, 23.203], [10.082, 6.005, 11.914], [6.011, 8.26, 17.908], [9.062, 9.851, 21.617], [10.625, 0.463, 18.843], [7.321, 4.558, 23.584], [5.572, 4.602, 21.622], [5.574, 0.601, 23.203], [7.272, 3.283, 19.988], [5.443, 2.352, 19.473], [4.185, 0.741, 19.37], [3.822, 1.746, 23.629], [0.324, 3.187, 22.103], [2.287, -0.0, 18.265], [5.122, 4.811, 16.938], [2.07, 4.598, 21.621], [0.426, 3.256, 20.023], [3.825, 8.436, 22.1], [2.074, 2.072, 21.811], [5.573, 7.323, 21.818], [2.07, 9.847, 21.616], [5.208, 8.691, 16.045], [9.16, 3.831, 19.4], [0.32, 9.806, 23.569], [0.324, 6.998, 23.629], [6.815, 0.663, 18.814], [6.823, 2.205, 15.126], [0.323, 8.435, 22.099], [3.93, 9.454, 17.63], [7.323, 3.192, 22.106], [9.174, 9.702, 19.472], [7.324, 7.0, 23.631], [3.824, 3.187, 22.103], [3.001, 4.412, 17.06], [10.512, 1.81, 17.157], [0.324, 1.747, 23.628], [9.071, 5.853, 23.206], [5.575, 2.074, 21.817], [9.118, 5.741, 18.813], [0.235, 7.093, 18.503], [5.574, 5.852, 23.207], [9.073, 2.075, 21.815], [0.322, 4.557, 23.574], [1.309, 0.157, 16.511], [7.317, 1.407, 16.944], [3.765, 3.336, 19.864], [2.073, 7.321, 21.813], [4.777, 4.353, 15.078], [7.322, 8.441, 22.103], [6.898, 4.232, 14.113], [0.201, 3.908, 17.663], [5.942, 8.359, 12.311], [9.248, 8.481, 17.887], [3.388, 6.881, 13.454], [2.788, 2.802, 15.484], [4.86, 6.663, 11.992], [5.479, 10.235, 11.433], [5.947, 0.118, 15.965], [10.4, 9.068, 15.973], [8.653, 2.633, 17.822], [2.173, 6.16, 15.335], [6.948, 6.606, 18.968], [0.143, 6.689, 16.494], [9.095, 4.361, 15.01], [8.534, 7.822, 13.06], [6.749, 8.111, 14.936], [9.172, 5.232, 16.711], [4.002, 8.377, 19.99]]}, "run_times": ["melt and quench of 2 cells with the learned potential PET-MAD, 64 runs (163 atoms): 2,871 to 4,697 s each on 4 vCPUs (AMD EPYC).", "r²SCAN relaxation in VASP, 126 runs (163 atoms): 988 to 4,144 s each on 16 vCPUs (AMD EPYC, Intel Xeon).", "HSE06 single point in VASP, 4 runs (163 atoms): 1,244 to 1,640 s each on 16 vCPUs (AMD EPYC, Intel Xeon)."]}